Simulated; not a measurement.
{"formula": "Bi2O2Se", "space_group": "C2/c", "property": "point defect", "of": {"defect": "Pb on Bi's site"}, "method": {"name": "r²SCAN+rVV10 supercell at one k-point, searched from several starting structures in PBEsol, corrected for its size, and set against HSE06's band edges", "program": "VASP 6.6.1, with our DFT code for the band edges and the permittivity, and pydefect 0.10.1 for the correction", "known_error": "Twenty-four acceptors' levels were 0.26 eV from measured ones on average, and mostly too deep; formation energies were 0.5 eV off for Schottky and Frenkel pairs, nearly all in halides, and a like calculation of neutral oxygen vacancies was 0.8 eV off."}, "notes": ["Charges from +1 to −1 were calculated, in a supercell of 50 atoms whose images lie 9.7 Å apart. There, at one mean-value k-point, away from Γ, VASP relaxed nine defect structures with PBEsol, and then, with r²SCAN+rVV10, the best at each charge that the defect held. A relaxation stops, often at its first step in the second functional, once it is predicted to gain under 4 meV more in the first or 8 meV in the second, and that gain is counted. One that runs out of steps may have up to 50 meV left. The size correction (after Kumagai and Oba) uses a static permittivity of 26 to 99 by axis.", "Only the nearest neighbours are listed, so longer bonds may be left out.", "The remaining notes are on the crystal's structure and ground state.", "Without spin–orbit coupling, the gap in r²SCAN+rVV10 of a compound of Pb, Bi or Po can be far wider than the real one, as it is in PbTe and Bi₂Te₃.", "With spin–orbit coupling a gap in r²SCAN+rVV10 is usually too narrow, so it needn't be nearer the real one than the gap without."], "caution": "Some of these results are doubtful; see the notes after them.", "structure": {"cell": {"a": 9.985, "b": 6.789, "c": 6.963, "beta": 123.51}, "sites": [["Bi", "8f", 0.1355, 0.1845, 0.1679], ["O", "8f", 0.1146, 0.0965, 0.4808], ["Se", "4e", 0, 0.576, 0.25]], "relaxed_in": "r²SCAN+rVV10", "starting_structure": "a calculated one from the Alexandria database"}, "values": {"host_band_gap_eV": 1.61, "stable_charges": [1, -1], "transition_levels": [{"charges": "+1/-1", "above_valence_band_eV": 0.76, "below_conduction_band_eV": 0.85}], "formation_energy_with_fermi_level_at_valence_band_top_eV": {"+1": -0.1, "0": 1.19, "-1": 1.42}, "formation_energy_with_fermi_level_in_mid_gap_eV": 0.61, "growth_for_these_energies": {"favours_the_defect": "most", "chemical_potentials_from_elements_at_0_K_eV": {"Pb": -1.26, "Bi": -1.0}, "in_equilibrium_with": ["the phases into which the crystal would decompose, in its place", "solid Bi₂OSe₂ from the Materials Project", "solid PbSe from the Materials Project", "solid BiOSe from Alexandria"]}}, "ground_state": {"method": "r²SCAN+rVV10", "program": "our DFT code", "energy_above_hull_meV_per_atom": 127, "magnetic_order": "none"}, "repeats": [{"of": "the study of a defect", "report": ["With r²SCAN+rVV10, our DFT code recomputed the charge states that are stable or nearly so, on VASP's structures, with its own PAW files and elemental energies. The conditions of growth, the permittivity and HSE06's shift of the band edges weren't recomputed. Our DFT code's orbitals weren't examined, so VASP's runs decide which states count, and which of them move with a band edge. VASP's values are in brackets. Counting from the valence-band top, it has (+1/−1) at 0.77 eV (0.76 eV). The defect's formation energy in mid-gap is 0.57 eV (0.61 eV)."], "run_times": {"this_calculation": ["Our DFT code, r²SCAN+rVV10 single point, 4 runs (50 atoms, 1 k-point): from 23 s to 44 s (spin-polarised) on 4 vCPUs (Intel Xeon), summing to 2.0 min.", "pydefect, finite-size charge corrections, 2 runs: 2 s each on 4 vCPUs (AMD EPYC).", "Our DFT code, r²SCAN+rVV10 single point with band energies, 2 runs (10 atoms, 100 k-points): 14 s (bands at 4 k-points) and 17 s (bands at 26 k-points) on 4 vCPUs (Intel Xeon).", "Together these used 10 vCPU-minutes."]}}], "notes_on_the_results": {"notes": ["Aligned by the mean electrostatic potential, HSE06's valence-band top lies 0.26 eV below r²SCAN+rVV10's, and its conduction-band bottom 0.09 eV above r²SCAN+rVV10's, whose gap is 1.26 eV with the supercell's settings. These values leave out spin–orbit coupling, which narrows the ground state's gap by 0.18 eV. Unless it is said below, a deep level stays put while those edges move, so its depth changes by that edge's shift.", "The level (+1/−1) takes more than one electron at once (negative U), and there the charge 0 lies 0.53 eV higher.", "At a charge of −1, it has 4 O at 2.37 to 2.75 Å and 2 Se at 3.05 to 3.29 Å, where Bi had 4 O at 2.19 to 2.77 Å and 2 Se at 2.93 to 3.17 Å. At a charge of +1, it has 4 O at 2.32 to 2.88 Å and 1 Se at 3.16 Å, where Bi had 4 O at 2.19 to 2.77 Å and 2 Se at 2.93 to 3.17 Å (of which 1 Se is now 3.60 Å away), and one Se atom has moved 0.8 Å away from the defect's site, and two Se have formed a bond of 2.42 Å.", "These energies put the crystal 56 meV per atom above its competing phases of other formulas, so it is taken as level with them, which narrows the chemical potentials' range or fixes them.", "Spin–orbit coupling is left out, and could move a level in the 6p shell of Pb by half an eV or more, though hardly one in its 6s shell. Not every starting structure settled in the search for a distortion that traps a hole at a charge of −1, so a lower state at a charge of 0 may have been missed.", "O₂ is taken as no richer than at 1000 K and 1 bar, and all else is at 0 K. With the Fermi level less than 0.10 eV above the valence-band top, or less than 0.20 eV below the conduction-band bottom, its energy is below zero, so it would form until it had pushed the Fermi level back. No growth is in equilibrium with so unstable a crystal. Its own atoms' chemical potentials are on average 0.06 eV higher than those that are used, and one element's may be many times that, which would shift the formation energies, but not the levels.", "The remaining notes are on the crystal's structure and ground state.", "The crystal lies 127 meV per atom above another structure of this formula, one from the Materials Project in space group I4/mmm."]}, "run_times": {"this_property": ["Our DFT code, r²SCAN single point, 2 runs (10 atoms): 6 s (48 k-points) and 16 s (6×6×6 k-mesh) on 4 vCPUs (AMD EPYC).", "Our DFT code, r²SCAN single point with band energies, 3 runs (10 atoms, 48 k-points): from 7 s (bands at 48 k-points) to 12 s (bands at 98 k-points) on 4 vCPUs (AMD EPYC), summing to 26 s.", "Our DFT code, HSE06 single point with band energies (10 atoms, 80 k-points, bands at 8 k-points): 2.4 min on 16 vCPUs (AMD EPYC).", "Our DFT code, r²SCAN single point with band energies (10 atoms, 100 k-points, bands at 4 k-points): 19 s on 4 vCPUs (AMD EPYC).", "Our DFT code, r²SCAN DFPT Γ-point phonons, permittivity and Born charges with their ground state (10 atoms, 80 k-points, further k-points of its own for the field's response): 72 s on 16 vCPUs (AMD EPYC).", "pydefect, finite-size charge corrections, 8 runs: 2 to 3 s each on 4 vCPUs, summing to 18 s.", "Its runs, timed or not, include those on the perfect crystal, and any on an element, but not those behind its hull of competing phases."]}}